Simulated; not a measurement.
{"formula": "GeSe", "space_group": "Pnma", "property": "the gap and the moments in a hybrid functional", "method": {"name": "a hybrid functional, starting from the crystal as relaxed in r²SCAN+rVV10", "program": "dft", "settings": {"hybrid": "B3LYP"}, "run_in": "B3LYP", "as_run": ["The DFT code calculated the crystal as relaxed in r²SCAN+rVV10, with no atom moved, in B3LYP, which has 20% exact exchange at every range, with parameters fitted to molecules."], "in_general": "Bands and any moments are made self-consistent in the hybrid from the ground state's magnetic order, with atoms held and without spin–orbit coupling. The less a crystal screens, the more exact exchange it needs. In our tests against 125 nonmagnetic solids' measured gaps, HSE06 was mostly nearer where PBE0 gave under 5 eV, which averaged 0.5 too wide. PBE0 was nearer above. Beyond 6.5 eV both fell short. The DFT code gives the levels and the moments, and our own scripts find the band edges among them."}, "notes": ["The DFT code calculated the crystal as relaxed in r²SCAN+rVV10, with no atom moved, in B3LYP, which has 20% exact exchange at every range, with parameters fitted to molecules."], "values": {"band_gap_by_B3LYP_in_eV": 1.88}, "structure": {"cell": {"a": 10.957, "b": 3.798, "c": 4.547}, "sites": [["Ge", "4c", 0.1242, 0.25, 0.1164], ["Se", "4c", 0.3518, 0.25, 0.9896]], "relaxed_in": "r²SCAN+rVV10", "starting_structure": "a measured one from the Crystallography Open Database"}, "notes_on_the_results": {"notes": ["Band gap (B3LYP): 1.88 eV, direct, at Γ. r²SCAN+rVV10's own gap is 1.03 eV, and direct."]}, "run_times": {"this_calculation": ["B3LYP single point with band energies (8 atoms, 108 k-points, bands at 6 k-points): 4.2 min on 16 vCPUs (Intel Xeon)."]}}